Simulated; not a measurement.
{"formula": "Zn3SnS2F6", "space_group": "P-3m1", "property": "point defect", "of": {"defect": "F vacancy"}, "method": {"name": "r²SCAN supercell at one k-point, searched from several starting structures in PBEsol, corrected for its size, and set against HSE06's band edges", "program": "VASP 6.6.1, with our DFT code for the band edges and the permittivity, and pydefect 0.10.1 for the correction", "known_error": "Seven anion vacancies' levels were 0.6 eV from measured ones on average; formation energies were 0.5 eV off for Schottky and Frenkel pairs, nearly all in halides, and a like calculation of neutral oxygen vacancies was 0.8 eV off."}, "notes": ["The remaining notes are on the crystal's structure and ground state.", "The gap of a halide in r²SCAN is typically 25 to 35% too narrow, by our tests."], "caution": "Some of these results are doubtful; see the notes after them.", "structure": {"cell": {"a": 6.618, "c": 4.778}, "sites": [["Zn", "3e", 0.5, 0, 0], ["Sn", "1b", 0, 0, 0.5], ["S", "2d", "1/3", "2/3", 0.2345], ["F", "6i", 0.1413, 0.8587, 0.741]], "relaxed_in": "r²SCAN", "starting_structure": "a calculated one from the Alexandria database"}, "values": {"stable_charges": null, "transition_levels": null, "formation_energy_with_fermi_level_at_valence_band_top_eV": null, "formation_energy_with_fermi_level_in_mid_gap_eV": null}, "ground_state": {"method": "r²SCAN", "program": "our DFT code", "energy_above_hull_meV_per_atom": 75, "magnetic_order": "none"}, "notes_on_the_results": {"notes": ["By its imaginary polar vibration the perfect crystal would distort at 0 K, and these numbers are for the undistorted form.", "Charges from +1 to −1 were calculated, in a supercell of 72 atoms whose images lie 9.6 Å apart. There, at one mean-value k-point, away from Γ, VASP relaxed seven defect structures with PBEsol, and then, with r²SCAN, the best at each charge that the defect held. A relaxation stops, often at its first step in the second functional, once it is predicted to gain under 4 meV more in the first or 8 meV in the second, and that gain is counted. One that runs out of steps may have up to 50 meV left. The size correction (after Kumagai and Oba) uses a static permittivity taken as 9 to 97 by axis. In our DFT code's perturbation theory with r²SCAN a polar vibration is imaginary, at 52i cm⁻¹, so the crystal has no static permittivity of its own, and that vibration is taken as real and very soft.", "The band edges are HSE06's, by our DFT code, 4.5 eV apart. Aligned by the mean electrostatic potential, HSE06's valence-band top lies 0.53 eV below r²SCAN's, and its conduction-band bottom 0.27 eV above r²SCAN's, whose gap is 3.73 eV with the supercell's settings. These values leave out spin–orbit coupling, which hardly changes the ground state's gap. Unless it is said below, a deep level stays put while those edges move, so its depth changes by that edge's shift.", "The defect's levels aren't settled, since the perfect crystal itself gains by the distortion that the defect sets off.", "What follows is what came out all the same, and none of it is settled. Started from the distortion around one of the defect's states, the perfect supercell falls by 0.51 eV in PBEsol, and each state's energy may hold a gain of that kind. As the Fermi level rises through the gap, the defect's charge goes from +1 to 0, then −1. (+1/0) lies 2.33 eV above the valence-band top and 2.21 eV below the conduction-band bottom. (0/−1) lies 2.38 eV above the valence-band top and 2.16 eV below the conduction-band bottom.", "At a charge of +1, its nearest Sn (at first 1.99 Å away) moves about 0.3 Å outwards, and its 2 nearest Zn (at first 2.41 Å away) move about 0.3 Å outwards. At a charge of 0, with one unpaired electron and 51% of the atoms' spin on one Sn, its nearest Sn (at first 1.99 Å away) moves about 0.15 Å inwards, and its 2 nearest Zn (at first 2.41 Å away) move about 0.25 Å outwards. At a charge of −1, its nearest Sn (at first 1.99 Å away) moves about 0.4 Å inwards, and its 2 nearest Zn (at first 2.41 Å away) move about 0.3 Å outwards.", "Formation energy, not settled: 0.73 eV with the Fermi level in mid-gap (−1.54 eV at the valence-band top and −1.37 eV at the conduction-band bottom), under the conditions of growth that favour the defect most, with a chemical potential, counted from the element at 0 K, of −3.23 eV for F, in equilibrium with solid ZnSnF₆ from the Materials Project, solid Sn₃F₈ from the Materials Project and solid ZnF₂ from the Materials Project. Under the conditions that favour it least, it costs 0.32 eV more. Where the energy is below zero, the defect would form until it had moved the Fermi level. These energies put the crystal 75 meV per atom above its competing phases of other formulas, so it is taken as level with them, which narrows the chemical potentials' range or fixes them.", "At a charge of 0 the defect can capture a hole from the valence-band top, which frees 2.33 eV. Its luminescence isn't settled, since its levels aren't, so these numbers are only for information. The atoms then move, by 12.3 amu^½ Å in mass-weighted distance, and give 1.43 eV to phonons, so the emission peaks at 0.90 eV. Of that relaxation, 0.47 eV is the correction for the cell's size, mostly for the ions' polarisation beyond it. The motion and its forces are only those within the cell. By the forces that set off that motion, the phonons' mean energy is 31 meV, and so the Huang–Rhys factor is 47. That makes the band 0.49 eV wide at half its height in the cold, and 0.68 eV at 300 K. The two states' parabolas cross 0.14 eV up, which is the classical barrier to capture without light. Any error in HSE06's gap passes into these energies."]}, "run_times": {"this_property": ["Our DFT code, r²SCAN single point, 2 runs (12 atoms): 15 s (60 k-points) and 29 s (243 k-points) on 4 vCPUs (Intel Xeon).", "Our DFT code, HSE06 single point with band energies (12 atoms, 36 k-points, bands at 1 k-point): 28 s on 16 vCPUs (AMD EPYC).", "Our DFT code, r²SCAN single point with band energies (12 atoms, 150 k-points, bands at 4 k-points): 10 s on 4 vCPUs (Intel Xeon).", "Our DFT code, r²SCAN DFPT Γ-point phonons, permittivity and Born charges with their ground state (12 atoms, 60 k-points, further k-points of its own for the field's response): 19 s on 16 vCPUs (AMD EPYC).", "pydefect, finite-size charge corrections, 8 runs: 2 to 3 s each on 4 vCPUs, summing to 22 s.", "Its runs, timed or not, include those on the perfect crystal, and any on an element, but not those behind its hull of competing phases."]}}